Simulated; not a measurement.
{"formula": "TaPd6In", "space_group": "P4/mmm", "property": "plasma frequency and Fermi velocity", "method": {"name": "r²SCAN", "program": "The DFT code and BoltzTraP2 26.3.1", "known_error": "In our tests on 28 metals, its plasma frequencies missed the measured ones by 13% in the median and were mostly too high, most of all in the magnets Fe and FeSn, at 1.7 and 2.6 times the measured."}, "notes": ["BoltzTraP2 interpolated the bands from 165 irreducible k-points. The sums over the Fermi surface are at 300 K, without spin–orbit coupling. The plasma frequency is Drude's, unscreened. All electrons are taken to have one mean free path λ, which isn't calculated. Correlations that make electrons heavier are left out."], "values": {"plasma_frequency_eV": 2.46, "rms_fermi_velocity_1e5_m_per_s": 5.62, "resistivity_times_mean_free_path_1e-16_ohm_m2": 49.2, "lowest_plasma_frequency_eV": 2.44, "highest_plasma_frequency_eV": 2.48, "resistivity_times_mean_free_path_along_best_axis_1e-16_ohm_m2": 49.0, "resistivity_times_mean_free_path_along_worst_axis_1e-16_ohm_m2": 49.3}, "structure": {"cell": {"a": 3.959, "c": 7.945}, "sites": [["Ta", "1a", 0, 0, 0], ["Pd", "1c", 0.5, 0.5, 0], ["Pd", "1d", 0.5, 0.5, 0.5], ["Pd", "4i", 0, 0.5, 0.238], ["In", "1b", 0, 0, 0.5]], "relaxed_in": "r²SCAN", "starting_structure": "a calculated one from the Alexandria database"}, "ground_state": {"method": "r²SCAN", "program": "dft", "energy_above_hull_meV_per_atom": 0, "magnetic_order": "none"}, "notes_on_the_results": {"notes": ["The plasma frequency is 2.48 eV in the ab plane and 2.44 along c, with a root mean square of 2.46. On their own k-mesh, these sums have 0.11 states per eV and atom at the Fermi level.", "The resistivity times λ is 49.3 × 10⁻¹⁶ Ω m² in the ab plane and 49.0 along c, with a harmonic mean of 49.2."]}, "run_times": {"this_property": ["r²SCAN single point with band energies, 2 runs (8 atoms, 384 k-points): 9 s (bands at 72 k-points) and 17 s (bands at 165 k-points) on 4 vCPUs (AMD EPYC).", "r²SCAN single point with band energies (8 atoms, 384 k-points, bands at 320 k-points): 12 s on 16 vCPUs (AMD EPYC).", "BoltzTraP2, band interpolation and Boltzmann transport, 2 runs (8 atoms, 3 bands): 6 s (165 irreducible k-points) and 8 s (72 irreducible k-points) on 4 vCPUs (Intel Xeon).", "Together these used 5.9 vCPU-minutes."]}}